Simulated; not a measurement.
{"formula": "Ca3Cu2Zn2As4", "space_group": "P-3m1", "property": "point defect", "of": {"defect": "Ca vacancy", "site": ["Ca", "2c", 0, 0, 0.2661]}, "method": {"name": "r²SCAN supercell at one k-point, searched from several starting structures in PBEsol, corrected for its size, and set against HSE06's band edges", "program": "VASP 6.6.1, with our DFT code for the band edges and the permittivity, and pydefect 0.10.1 for the correction"}, "notes": ["At a charge of 0 or above, the vacancy's holes can bond the anions around it in many ways. So further starting structures brought those anions together, or moved one towards the empty site. The most promising new structures, if any, were also relaxed in r²SCAN, and count where it finds them clearly lower. A still lower one isn't ruled out."], "caution": "Some of these results are doubtful; see the notes after them.", "structure": {"cell": {"a": 4.155, "c": 14.911}, "sites": [["Ca", "1a", 0, 0, 0], ["Ca", "2c", 0, 0, 0.2661], ["Cu", "2d", "1/3", "2/3", 0.1347], ["Zn", "2d", "1/3", "2/3", 0.5616], ["As", "2d", "1/3", "2/3", 0.3876], ["As", "2d", "1/3", "2/3", 0.8669]], "relaxed_in": "r²SCAN", "starting_structure": "a calculated one from the Open Quantum Materials Database"}, "values": {"host_band_gap_eV": 0.67, "stable_charges": [0, -1, -2], "transition_levels": [{"charges": "0/-1", "above_valence_band_eV": 0.01, "below_conduction_band_eV": 0.66, "kind": "shallow acceptor"}, {"charges": "-1/-2", "above_valence_band_eV": 0.04, "below_conduction_band_eV": 0.63, "kind": "shallow acceptor"}], "formation_energy_with_fermi_level_at_valence_band_top_eV": {"0": 0.4, "-1": 0.41, "-2": 0.45}, "formation_energy_with_fermi_level_in_mid_gap_eV": -0.22, "growth_for_these_energies": {"favours_the_defect": "most", "chemical_potentials_from_elements_at_0_K_eV": {"Ca": -2.76}, "in_equilibrium_with": ["solid Ca₂CuZn₂As₃ (structure by analogy)", "solid Ca₂Cu₃As₄ from our own calculations", "solid CaCu₄As₂ (structure by analogy)"]}, "opposite_growth": {"chemical_potentials_from_elements_at_0_K_eV": {"Ca": -1.97}, "in_equilibrium_with": ["solid CaCuAs from the Materials Project", "solid Cu₃Zn (structure by analogy)", "solid Ca₂ZnAs₂ (structure by analogy)"], "adds_to_formation_energy_eV": 0.79}}, "ground_state": {"method": "r²SCAN", "program": "our DFT code", "energy_above_hull_meV_per_atom": 0, "magnetic_order": "none"}, "notes_on_the_results": {"notes": ["Charges from +2 to −2 were calculated, in a supercell of 77 atoms whose images lie 11.0 Å apart. There, at one mean-value k-point, away from Γ, VASP relaxed 20 defect structures with PBEsol, and then, with r²SCAN, the best at each charge that the defect held. A relaxation stops, often at its first step in the second functional, once it is predicted to gain under 4 meV more in the first or 8 meV in the second, and that gain is counted. One that runs out of steps may have up to 50 meV left. The size correction (after Kumagai and Oba) uses a static permittivity of 17 to 21 by axis, from our DFT code's perturbation theory with r²SCAN. That functional gives this crystal a direct gap of only 0.21 eV, so the permittivity is a rough one, from a coarse k-mesh that avoids the points of high symmetry. Of two sites it is on the one that is lowest at a charge of −2, by 0.30 eV in PBEsol. Its other charges were started only there, and on another site its levels may differ.", "Aligned by the mean electrostatic potential, HSE06's valence-band top lies 0.24 eV below r²SCAN's, and its conduction-band bottom 0.21 eV above r²SCAN's, whose gap is 0.21 eV with the supercell's settings. Unless it is said below, a deep level stays put while those edges move, so its depth changes by that edge's shift.", "The level (0/−1) is shallow: no deeper state of its hole was found by a search that began in PBEsol, and a hydrogen-like model with a calculated band mass of 0.25 free-electron masses binds it by under 0.01 eV. The level (−1/−2) is shallow: no deeper state of its hole was found by a search that began in PBEsol, and a hydrogen-like model with a calculated band mass of 0.25 free-electron masses binds it by roughly 0.039 eV.", "At a charge of −2, its 6 nearest As (at first 3.01 to 3.11 Å away) move by under 0.05 Å on average, its 3 nearest Cu (at first 3.10 Å away) move about 0.05 Å inwards, and its 3 nearest Zn (at first 3.51 Å away) move about 0.05 Å inwards.", "These numbers aren't settled, and are only for information. With the Fermi level at the valence-band top, the formation energy came out at 6.01 eV at a charge of +2.", "With the Fermi level less than 0.44 eV below the conduction-band bottom its energy is below zero, so it would form until it had pushed the Fermi level back.", "The remaining notes are on the crystal's structure and ground state.", "In r²SCAN, a gap as narrow as this crystal's is often half the real one, or less."], "on_the_method": {"known_error": "This sort of defect wasn't checked systematically, but donors' levels deeper than 0.1 eV were 0.4 eV from measured ones on average, and anion vacancies' 0.6 eV; formation energies were 0.5 eV off for Schottky and Frenkel pairs, nearly all in halides, and a like calculation of neutral oxygen vacancies was 0.8 eV off."}}, "run_times": {"this_property": ["Our DFT code, r²SCAN single point (11 atoms, 72 k-points): 8 s on 4 vCPUs (AMD EPYC).", "Our DFT code, HSE06 single point with band energies, 3 runs (11 atoms, 98 k-points): from 69 s (bands at 1 k-point) to 2.2 min (bands at 4 k-points) on 16 vCPUs (AMD EPYC), summing to 4.7 min.", "Our DFT code, r²SCAN single point with band energies (11 atoms, 98 k-points, bands at 4 k-points): 7 s on 4 vCPUs (AMD EPYC).", "Our DFT code, r²SCAN DFPT permittivity and Born charges with their ground state (11 atoms, 54 k-points): 3.0 min on 16 vCPUs (AMD EPYC).", "Our DFT code, r²SCAN DFPT Γ-point phonons with their ground state (11 atoms, 54 k-points): 8.1 min on 16 vCPUs (AMD EPYC).", "pydefect, finite-size charge corrections, 14 runs: 2 to 3 s each on 4 vCPUs, summing to 36 s.", "Its runs, timed or not, include those on the perfect crystal, and any on an element, but not those behind its hull of competing phases."]}}